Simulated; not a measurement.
{"formula": "NiGa2GeO6", "space_group": "C2/c", "property": "Bader charges", "method": {"name": "r²SCAN+U (U = 2.4 eV on Ni), with Bader's analysis of the density", "program": "our DFT code", "known_error": "In our tests on over 100 crystals, our DFT code's and VASP's mean charges of an element differed by 0.01 e in the median, and by about 0.3 e at most, in perchlorates, where our DFT code's match a calculation with all the electrons."}, "notes": ["A Bader charge is not an oxidation state: in a salt it's usually smaller, and in an alloy it also counts how the atoms share the space.", "Our own script averages the atoms' charges, and gives any maximum of the density on a bond between two like atoms of a non-metal or metalloid to those atoms.", "The remaining notes are on the crystal's structure and ground state.", "In our tests on oxides of divalent Mn or Ni, the gap in r²SCAN with a U was mostly too narrow, by up to 1.8 eV.", "r²SCAN+U can choose the wrong magnetic order, or give one to a crystal that really has none."], "structure": {"cell": {"a": 9.361, "b": 8.756, "c": 5.116, "beta": 98.01}, "sites": [["Ni", "4e", 0, 0.0858, 0.25], ["Ga", "8f", 0.1879, 0.4022, 0.2951], ["Ge", "4e", 0, 0.7361, 0.25], ["O", "8f", 0.106, 0.252, 0.082], ["O", "8f", 0.1136, 0.1006, 0.6285], ["O", "8f", 0.1284, 0.4129, 0.6298]], "relaxed_in": "r²SCAN+U (U = 2.4 eV on Ni)", "starting_structure": "a calculated one from the Alexandria database"}, "values": {"mean_charges_e": {"Ni": 1.35, "Ga": 1.95, "Ge": 2.57, "O": -1.3}, "mean_basin_volumes_Å3": {"Ni": 8.7, "Ga": 8.5, "Ge": 6.1, "O": 12.0}}, "ground_state": {"method": "r²SCAN+U", "program": "our DFT code", "energy_above_hull_meV_per_atom": 30, "magnetic_order": "antiferromagnetic"}, "run_times": {"this_property": ["Our DFT code, r²SCAN+U single point with Bader charges (40 atoms, 96 k-points, spin-polarised): 62 s on 16 vCPUs (AMD EPYC)."]}}